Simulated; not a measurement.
{"formula": "LaCePd6", "space_group": "P4/mmm", "property": "electric field gradients and quadrupole couplings", "method": {"name": "r²SCAN", "program": "our DFT code", "known_error": "In our tests on 74 crystals, none a known magnet or with a U, 83 quadrupole couplings lay typically 10% from the measured ones, but small ones can be far off, and in four salts with nearly degenerate d orbitals Fe's Mössbauer splittings were mostly 1.6 to 3 times too large."}, "notes": ["The gradients are for atoms at rest. Vzz is the tensor's principal value of largest size. A coupling is the size of eQVzz/h, for the isotope's tabulated quadrupole moment Q (Stone, IAEA, INDC(NDS)-0833, 2021). A site's number counts its element's sites in the structure's order.", "Spin–orbit coupling is left out, which can move the gradients at and beside Ce. In our tests it moved some heavy elements' by next to nothing, and Bi's in Bi₂Se₃ by over half.", "The gradients are those of the magnetic state, whose order, uneven filling of the orbitals or slight distortion can give a site a gradient or an asymmetry that the structure's symmetry forbids. Where it makes a site's atoms differ, the largest is given. An NQR line leaves out the hyperfine field of that order, which would split it.", "The remaining notes are on the crystal's structure and ground state.", "r²SCAN leaves the 4f electron of trivalent Ce at the Fermi level, which can make an insulator a metal. A partly filled 4f shell has several states in r²SCAN, and a calculation can end in one that is up to 0.1 eV per atom above the lowest."], "caution": "Some of these results are doubtful; see the notes after them.", "values": {"sites": {"La": {"Vzz_1e21_V_per_m2": -0.52, "asymmetry": 0.0, "Vzz_axis": "along c", "isotope": "139La", "quadrupole_coupling_size_MHz": 2.57, "highest_NQR_line_MHz": 0.551}, "Ce": {"Vzz_1e21_V_per_m2": null}, "Pd1": {"Vzz_1e21_V_per_m2": -12.9, "asymmetry": 0.0, "isotope": "105Pd", "quadrupole_coupling_size_MHz": 206, "highest_NQR_line_MHz": 61.8}, "Pd2": {"Vzz_1e21_V_per_m2": -11.7, "asymmetry": 0.0, "isotope": "105Pd", "quadrupole_coupling_size_MHz": 187, "highest_NQR_line_MHz": 56.2}, "Pd3": {"Vzz_1e21_V_per_m2": -12.4, "asymmetry": 0.01, "isotope": "105Pd", "quadrupole_coupling_size_MHz": 197, "highest_NQR_line_MHz": 59.2}}}, "structure": {"cell": {"a": 4.171, "c": 8.331}, "sites": [["La", "1a", 0, 0, 0], ["Ce", "1b", 0, 0, 0.5], ["Pd", "1c", 0.5, 0.5, 0], ["Pd", "1d", 0.5, 0.5, 0.5], ["Pd", "4i", 0, 0.5, 0.2572]], "relaxed_in": "r²SCAN", "starting_structure": "a calculated one from the Materials Project"}, "ground_state": {"method": "r²SCAN", "program": "our DFT code", "energy_above_hull_meV_per_atom": 0, "magnetic_order": "antiferromagnetic"}, "notes_on_the_results": {"notes": ["In 10²¹ V/m², Vzz comes out as −4.7 (asymmetry 0.00) at Ce. That isn't given as a value, since the f shell may be partly filled, and this calculation can't be relied on for which of its orbitals are filled.", "At La, a coarser mesh of k-points changes the gradient by 6%.", "The gradient at Pd1, Pd2 and Pd3 is what is left of large parts that cancel. In our repeats of gradients over 0.3 × 10²¹ V/m² that passed our other checks, our DFT code's and VASP's sizes differed by over a quarter at 3 of 36 sites of Pd and 12 of 55 of Pt.", "At Pd1, Pd2 and Pd3, a coarser mesh of k-points may change the gradient by up to a quarter, or by 0.04 × 10²¹ V/m² where it is small.", "The remaining notes are on the crystal's structure and ground state.", "Only some starts reach its moments, and DFT often gives such a metal moments that the real one lacks, so this one's may not be real."]}, "run_times": {"this_property": ["Our DFT code, r²SCAN single point with electric field gradients, 2 runs (16 atoms, spin-polarised): 7.4 min (676 k-points) and 8.2 min (288 k-points) on 16 vCPUs (Intel Xeon)."]}}